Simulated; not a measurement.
{"formula": "Pt5AlP", "space_group": "P4/mmm", "property": "Seebeck coefficient against doping and temperature", "of": {"carriers": "holes"}, "method": {"name": "Boltzmann equation at a constant relaxation time, on r²SCAN's bands with spin–orbit coupling", "program": "The DFT code and BoltzTraP2 26.3.1", "known_error": "In our tests on six undoped semimetals at 300 K, it had the wrong sign in four, and missed the measured coefficients by 9 to 177 μV/K. In later tests with the DFT code on ScAs and WSi₂, whose bands overlap by over 1 eV, it had the right signs, and missed their small coefficients by up to 7 μV/K. Our only test on a doped crystal whose bands overlap by over 0.1 eV in r²SCAN was Cu₃SbSe₄, which is really a semiconductor, and there it missed measured coefficients by up to 340 μV/K."}, "notes": ["Each mass is that of one parabolic band with as many holes and the same conductivity or Seebeck coefficient. Those are of the holes alone, and count the undoped crystal's own among them.", "The values without an axis are for grains of all orientations side by side.", "While one sign of carrier conducts, the coefficient depends on how the relaxation time changes with energy, and not on its length. The second set of values has scattering in proportion to the density of states, which in doped crystals missed measurements by more, nearly always falling short, and sometimes had the wrong sign. Among undoped semimetals it had the measured sign in CoSi, NbP, NbAs, TaAs and ScAs, but on r²SCAN's bands not in Fe₂VAl.", "Doping only moves the Fermi level in the static crystal's bands, which is crude at 10²¹ per cm³. Phonon drag and polarons are left out, and whether the crystal can be so doped or so heated isn't calculated."], "caution": "Some of these results are doubtful; see the notes after them.", "values": {"net_doping_per_cm3": [1e+18, 1e+19, 1e+20, 1e+21], "seebeck_coefficient_microvolt_per_K": {"300 K": [-2, -2, -1, 6], "600 K": [-2, -2, -1, 8], "900 K": [-4, -4, -3, 7]}, "seebeck_coefficient_with_scattering_by_density_of_states_microvolt_per_K": {"300 K": [-6, -6, -8, -4], "600 K": [0, 0, -1, -7], "900 K": [4, 4, 2, -8]}, "seebeck_coefficient_by_axis_microvolt_per_K": {"a": {"300 K": [0, 0, 1, 10], "600 K": [1, 1, 3, 15], "900 K": [1, 1, 3, 17]}, "c": {"300 K": [-4, -4, -4, -1], "600 K": [-7, -7, -7, -4], "900 K": [-12, -12, -11, -7]}}, "conductivity_over_relaxation_time_1e18_per_ohm_m_s": {"300 K": [170, 170, 170, 180], "600 K": [170, 170, 170, 180], "900 K": [180, 180, 180, 180]}, "conductivity_over_relaxation_time_by_axis_1e18_per_ohm_m_s": {"a": {"300 K": [150, 150, 150, 160], "600 K": [150, 150, 150, 160], "900 K": [160, 160, 160, 170]}, "c": {"300 K": [220, 220, 220, 210], "600 K": [220, 220, 220, 210], "900 K": [220, 220, 220, 210]}}, "undoped_seebeck_coefficient_microvolt_per_K": {"300 K": -2, "600 K": -2, "900 K": -4}, "undoped_seebeck_coefficient_with_scattering_by_density_of_states_microvolt_per_K": {"300 K": -6, "600 K": 0, "900 K": 4}, "undoped_seebeck_coefficient_by_axis_microvolt_per_K": {"a": {"300 K": 0, "600 K": 1, "900 K": 1}, "c": {"300 K": -4, "600 K": -7, "900 K": -12}}, "undoped_conductivity_over_relaxation_time_1e18_per_ohm_m_s": {"300 K": 170, "600 K": 170, "900 K": 180}, "undoped_conductivity_over_relaxation_time_by_axis_1e18_per_ohm_m_s": {"a": {"300 K": 150, "600 K": 150, "900 K": 160}, "c": {"300 K": 220, "600 K": 220, "900 K": 220}}, "undoped_carriers_of_each_sign_per_cm3": {"300 K": 1.3e+21, "600 K": 1.4e+21, "900 K": 1.5e+21}, "fermi_level_below_the_valence_band_top_eV": {"300 K": [0.63, 0.63, 0.64, 0.74], "600 K": [0.63, 0.63, 0.64, 0.74], "900 K": [0.63, 0.63, 0.64, 0.73]}, "conductivity_mass_in_electron_masses": {"300 K": [0.34, 0.34, 0.34, 0.41], "600 K": [0.35, 0.35, 0.36, 0.41], "900 K": [0.37, 0.37, 0.37, 0.43]}, "seebeck_mass_in_electron_masses": {"300 K": [0.33, 0.33, 0.35, 0.69], "600 K": [0.39, 0.39, 0.41, 0.62], "900 K": [0.45, 0.45, 0.46, 0.6]}, "highest_power_factor_over_relaxation_time_1e10_W_per_m_K2_s": {"300 K": 0.55, "600 K": 1.1, "900 K": 0.99}, "doping_at_that_power_factor_per_cm3": {"300 K": 1e+21, "600 K": 1e+21, "900 K": 1e+21}, "seebeck_coefficient_at_that_power_factor_microvolt_per_K": {"300 K": 6, "600 K": 8, "900 K": 7}, "overlap_of_these_bands_eV": 1.18}, "structure": {"cell": {"a": 3.915, "c": 6.829}, "sites": [["Pt", "1a", 0, 0, 0], ["Pt", "4i", 0, 0.5, 0.2874], ["Al", "1c", 0.5, 0.5, 0], ["P", "1b", 0, 0, 0.5]], "relaxed_in": "r²SCAN", "starting_structure": "a calculated one from the Materials Project"}, "ground_state": {"method": "r²SCAN", "program": "dft", "energy_above_hull_meV_per_atom": 0, "magnetic_order": "none"}, "notes_on_the_results": {"notes": ["The undoped crystal's own electrons and holes change the coefficient by 10 μV/K or more up to 10²⁰ per cm³ at 300 K, up to 10²¹ at 600 K and up to 10²¹ at 900 K, and the second set's often at heavier doping and lower temperature too. Those values, of which some even have their sign reversed, hang on the overlap, and on giving electrons and holes the same relaxation time. r²SCAN can close a real gap. HSE06 gives these bands no gap.", "The bands have an overlap of 1.18 eV, against an overlap of 1.26 eV without spin–orbit coupling. A narrow gap or an overlap can change much with the method, and these results with it.", "Within 0.3 eV of their top, the valence bands have maxima at a point near k = (0.14, 0.14, 0.5) (4 valleys). Here k is in the reciprocal axes of the conventional cell. Valleys with a barrier of under 15 meV between them count as one.", "BoltzTraP2 interpolated the bands from 809 k-points that symmetry leaves distinct, and misses further points in and around the overlap by about 7 meV.", "If the real crystal has a gap, even HSE06 may leave it too narrow or closed, since the structure was relaxed without one, which can move the bonds that set it.", "The undoped values hang on the overlap, and the coefficient above all on the assumption that electrons and holes have the same relaxation time. At 900 K the two sets disagree even in its sign, so the bands alone don't settle it.", "The highest power factor is sought among the dopings of 10¹⁷ to 10²¹ per cm³ that give the coefficient the carriers' own sign, and leave the Fermi level within 0.5 eV of the overlap. At 300, 600 and 900 K it is still rising at one of those limits. At 300, 600 and 900 K its coefficient is under 100 μV/K in size, so the carriers' own conduction of heat would leave a poor thermoelectric."]}, "run_times": {"this_property": ["r²SCAN+SOC single point with band energies, 4 runs (7 atoms, 486 k-points): from 10 s (bands at 50 k-points) to 26 s (bands at 261 k-points) on 16 vCPUs (AMD EPYC), summing to 82 s.", "BoltzTraP2, band interpolation and Boltzmann transport (7 atoms, 10 bands, 809 irreducible k-points): 35 s on 4 vCPUs (Intel Xeon).", "BoltzTraP2, band interpolation and search for valleys (7 atoms, 10 bands, 809 irreducible k-points): 30 s on 4 vCPUs (Intel Xeon).", "Together these used 26 vCPU-minutes."]}}